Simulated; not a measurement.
{"formula": "CaMgAsI", "space_group": "R-3m", "property": "effective masses", "method": {"name": "r²SCAN+rVV10 without spin–orbit coupling or phonons, as the bare bands' conductivity masses, averaged over each edge's carriers at 300 K", "program": "The DFT code and BoltzTraP2 26.3.1", "known_error": "In our tests against HSE06 with spin–orbit coupling, r²SCAN's mean masses were 8% off for the electrons of 12 semiconductors and 13% off for the holes of nine, which were mostly too light."}, "notes": ["A carrier's mass is the harmonic mean over directions.", "The distance to the next band is the least at one k-point, among the states within 0.1 eV of the edge.", "Spin–orbit coupling on its heavy atoms can change the masses markedly.", "Spin–orbit coupling splits a degenerate valence top, and can make the holes' density-of-states mass lighter.", "Coordinates of k are in the reciprocal axes of the conventional cell.", "The remaining notes are on the crystal's structure and ground state.", "The gap in r²SCAN+rVV10 is typically 20 to 30% too narrow, by our tests.", "With spin–orbit coupling a gap in r²SCAN+rVV10 is usually too narrow, so it needn't be nearer the real one than the gap without."], "values": {"electron_mass_mₑ": 0.46, "electron_masses_by_direction_mₑ": {"in the ab plane": 0.32, "along c": 3.4}, "electron_density_of_states_mass_mₑ": 1.6, "effective_density_of_conduction_states_at_300_K_per_cm3": 5e+19, "conduction_bottom_at": "zone-boundary point k = (0, 0.5, 1)", "distance_to_the_next_conduction_band_eV": 0.47, "hole_mass_mₑ": 1.2, "hole_masses_by_direction_mₑ": {"in the ab plane": 0.85, "along c": 16}, "hole_density_of_states_mass_mₑ": 2.4, "effective_density_of_valence_states_at_300_K_per_cm3": 9.5e+19, "valence_top_at": "Γ", "distance_to_the_next_valence_band_eV": 0.0}, "structure": {"cell": {"a": 4.362, "c": 42.595}, "sites": [["Ca", "6c", 0, 0, 0.0832], ["Mg", "6c", 0, 0, 0.3111], ["As", "6c", 0, 0, 0.3748], ["I", "6c", 0, 0, 0.2075]], "relaxed_in": "r²SCAN+rVV10", "starting_structure": "a calculated one from the Alexandria database"}, "ground_state": {"method": "r²SCAN+rVV10", "program": "dft", "energy_above_hull_meV_per_atom": 5, "magnetic_order": "none"}, "notes_on_the_results": {"notes": ["Two bands meet at the valence top, to within 5 meV."]}, "run_times": {"this_property": ["r²SCAN+rVV10 single point with band energies (8 atoms, 49 k-points, bands at 30 k-points): 7 s on 4 vCPUs (AMD EPYC).", "r²SCAN+rVV10 single point with band energies, 5 runs (8 atoms, 49 k-points): from 4 s (bands at 248 k-points) to 17 s (bands at 252 k-points) on 16 vCPUs, summing to 55 s.", "BoltzTraP2, band interpolation and Boltzmann transport (8 atoms, 6 bands, 641 irreducible k-points): 20 s on 4 vCPUs (AMD EPYC).", "Together these used 16 vCPU-minutes."]}}